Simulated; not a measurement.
{"material": "amorphous SiO₂/largely crystalline HfO₂ with an oxide layer of Na", "family": "dipole layers between amorphous silica and largely crystalline hafnia", "design": {"dopant": "Na", "codopant": null, "share": 50}, "added_cations_1e14_per_cm2": {"Na": 7.26}, "method": "Learned potentials made this structure. NEP89 quenched the two films, and PET-MAD relaxed them, and then, with every mass set to 25 u, melted the middle of the stack at 5000 K, held it at 3200 K for 4.5 ps, cooled it to 1400 K in 9 ps and then to 100 K, and relaxed it. r²SCAN at 500 eV (PAW, Γ point, dipole correction) then relaxed it for up to 12 steps, towards 0.12 eV/Å. Atoms tagged 0 stayed where the potentials put them, and those tagged 2 moved as one body. The undoped stacks' and crystalline oxides' values were calculated beforehand in the DFT code, with the same PAW files. A threshold shift is the vacuum step of a blank, which is the same stack with a layer of HfO₂, less this stack's.", "check_against_measurements": "This method missed its check: for six elements, differences between mean shifts were 0.32 V off, where 0.25 was allowed and predicting no change gives 0.44. That supports a large change's direction, and not its size. The other quantities are unchecked. No measured shift was compared for Na.", "limits": "There is no silicon channel, gate metal or fixed charge, and the layer was put at the interface by hand. The potentials have no explicit long-range electrostatics. PET-MAD's energies favour large dipoles more than r²SCAN's do, so it probably exaggerates differences between layers. The slab's free faces can set its gap. The melt's height is fixed by an assumed volume for each oxide, which the added thickness mostly repeats.", "note": "This is one small glass. Its step scatters from glass to glass by 0.6 to 1.2 V, depending on the layer, so only the mean of many is a prediction. A state's shares are as the DFT code divides it among the atoms, and another division would give other shares.", "zero_of_the_shifts": "The blank only adds HfO₂ to HfO₂, which should shift nothing, yet its vacuum step lies 0.26 ± 0.05 V from that of the stack with no layer, for an unknown cause. So the zero of these shifts is unsure by about that much, and those from the blank were mostly more negative than the measured ones.", "threshold_shift_of_all_cells_V": {"mean": -1.595, "standard_error": 0.097, "cells": 127, "mean_from_the_stack_with_no_layer": -1.33}, "r2SCAN": {"vacuum_step_hafnia_less_silica_eV": -0.454, "slab_gap_eV": 4.013, "highest_filled_state_shares": {"Si": 0.0, "O": 0.94, "Hf": 0.04, "Na": 0.02}, "lowest_empty_state_shares": {"Si": 0.08, "O": 0.55, "Hf": 0.11, "Na": 0.27}, "threshold_shift_V": -1.387, "largest_force_left_eV_per_angstrom": 0.075, "dopants": {"Na": {"effective_coordination_number": 3.74, "oxygen_bond_angstrom": 2.324, "share_of_its_oxygens_on_Si": 0.42, "share_of_its_oxygens_on_Hf": 0.71}}, "Si_O_Si_bridges": 46, "oxygens_on_one_Si": 5, "O_O_bonds": 0}, "structure_from_the_learned_potentials": {"cell_angstrom": [10.5, 10.5, 28.0], "elements": "Si O O O O Si Si O O O Si O Si O O Si Si O Si Si O O O O O O O Si O O Si O O O O O O O Si O Si Si O O Si O Si O O O O Si O O O O Si O O O Si O O Si O O Si O O Si Si Si O O O O Hf O O Hf Hf O O O O O Hf O O O O O Hf O O O Hf O O O O O O Hf O O Hf Hf Hf O O O O O Hf O O Hf Hf Hf O O Hf O O Hf O O O O Hf Hf O O Hf O Hf O Hf Hf O Hf Hf O Na Na Na Na Na Na O O O O Na Na", "tags": "111110100100100011010101010011010011110010011010100100100001111001011011112111211211121112121122212211112122121221111112222221212122112222122222111111111111", "positions_angstrom": [[9.555, 2.863, 14.234], [6.876, 8.215, 12.368], [2.202, 8.511, 11.334], [8.539, 0.132, 12.87], [7.966, 5.866, 12.24], [1.683, 9.349, 5.864], [9.248, 6.732, 9.577], [3.358, 4.165, 8.46], [4.925, 0.256, 5.622], [8.625, 7.873, 10.554], [9.61, 0.079, 6.049], [5.833, 0.377, 8.089], [3.333, 2.11, 11.396], [0.012, 7.313, 8.741], [5.95, 8.423, 5.293], [5.747, 9.278, 8.359], [8.247, 2.206, 10.045], [2.456, 3.357, 11.945], [7.364, 8.308, 6.137], [6.039, 1.292, 12.15], [2.105, 6.207, 7.708], [10.471, 1.852, 13.24], [8.967, 1.576, 5.871], [0.037, 9.604, 15.35], [4.511, 8.769, 7.413], [5.625, 8.853, 9.914], [7.072, 8.589, 7.72], [4.584, 9.181, 5.819], [9.543, 1.384, 10.652], [2.716, 0.662, 11.826], [1.116, 0.447, 8.169], [4.804, 2.384, 11.962], [8.209, 4.13, 6.561], [3.106, 8.949, 5.141], [9.306, 7.837, 13.309], [2.431, 6.032, 12.247], [6.964, 1.506, 10.807], [5.389, 10.306, 12.057], [8.014, 2.541, 6.793], [8.266, 6.064, 8.461], [8.315, 7.486, 12.136], [0.682, 6.831, 7.336], [0.907, 7.991, 6.258], [0.406, 10.11, 12.028], [5.649, 8.812, 11.536], [1.533, 2.036, 8.155], [9.795, 0.798, 12.158], [8.243, 2.182, 8.365], [1.576, 4.9, 10.044], [2.145, 10.183, 7.176], [6.48, 2.259, 6.385], [1.738, 10.057, 11.141], [10.131, 0.107, 7.606], [10.202, 5.732, 6.68], [8.637, 3.755, 13.232], [7.892, 6.78, 5.968], [8.597, 5.654, 6.911], [3.987, 2.076, 7.194], [8.492, 9.428, 5.729], [9.77, 5.637, 10.594], [1.603, 4.71, 11.636], [3.533, 6.57, 9.905], [8.346, 3.673, 10.702], [5.31, 1.259, 6.826], [0.48, 10.253, 5.17], [3.496, 1.976, 9.808], [3.064, 2.584, 8.393], [1.399, 10.344, 9.624], [4.499, 7.75, 12.062], [2.675, 5.5, 9.028], [3.163, 7.206, 11.352], [9.105, 4.678, 11.818], [0.21, 10.481, 19.144], [2.098, 10.473, 17.188], [1.944, 9.196, 21.045], [5.319, 10.322, 17.265], [5.418, 6.654, 18.832], [8.958, 8.155, 17.231], [8.942, 9.196, 21.043], [0.283, 9.181, 17.404], [1.926, 6.474, 18.635], [3.694, 8.87, 22.858], [3.801, 5.348, 19.109], [1.702, 5.124, 17.117], [7.245, 9.212, 15.425], [1.94, 1.223, 20.843], [10.407, 4.144, 17.345], [0.135, 5.206, 19.195], [3.604, 2.416, 18.712], [5.443, 3.944, 21.044], [7.116, 7.959, 18.958], [8.944, 3.948, 21.047], [5.294, 1.318, 18.651], [8.854, 0.123, 17.13], [3.693, 1.177, 22.798], [0.192, 6.429, 22.808], [3.695, 10.308, 21.327], [9.034, 5.579, 17.039], [7.194, 6.428, 22.803], [1.944, 3.947, 21.042], [1.992, 7.941, 17.053], [5.767, 4.494, 15.039], [3.719, 10.424, 19.225], [3.671, 9.053, 17.608], [0.196, 3.618, 22.857], [7.07, 5.424, 19.122], [5.443, 7.723, 22.434], [0.192, 10.31, 21.328], [9.093, 1.365, 18.686], [7.192, 3.618, 22.859], [8.706, 3.12, 18.1], [0.192, 8.871, 22.857], [8.941, 1.224, 20.847], [5.868, 2.493, 17.167], [5.398, 2.626, 15.218], [7.208, 0.353, 19.096], [0.036, 3.65, 15.27], [8.739, 10.354, 14.876], [8.887, 6.705, 18.705], [8.942, 7.724, 22.434], [8.944, 6.475, 20.849], [3.695, 6.427, 22.806], [5.443, 2.472, 22.433], [5.441, 1.223, 20.847], [0.193, 1.177, 22.8], [2.047, 1.25, 18.76], [7.191, 8.869, 22.858], [3.62, 7.816, 19.103], [5.441, 6.471, 20.85], [5.248, 7.707, 17.047], [8.943, 2.472, 22.433], [1.942, 7.725, 22.437], [0.225, 4.551, 12.42], [0.557, 2.307, 18.026], [0.194, 5.062, 21.334], [5.444, 9.194, 21.041], [3.694, 5.061, 21.332], [7.194, 1.176, 22.804], [7.172, 9.315, 17.464], [7.194, 5.06, 21.332], [1.942, 6.475, 20.852], [1.943, 2.472, 22.429], [7.194, 10.31, 21.33], [3.693, 3.618, 22.857], [3.673, 4.008, 17.287], [6.432, 4.305, 12.864], [1.654, 1.259, 15.246], [5.943, 7.326, 14.829], [0.844, 8.422, 13.548], [7.182, 4.289, 17.084], [6.394, 1.677, 13.662], [8.678, 1.854, 15.137], [3.493, 2.597, 15.244], [0.255, 7.714, 18.877], [2.16, 4.383, 14.781], [9.154, 6.915, 15.295]]}, "structure_after_r2SCAN": {"cell_angstrom": [10.5, 10.5, 28.0], "elements": "Si O O O O Si Si O O O Si O Si O O Si Si O Si Si O O O O O O O Si O O Si O O O O O O O Si O Si Si O O Si O Si O O O O Si O O O O Si O O O Si O O Si O O Si O O Si Si Si O O O O Hf O O Hf Hf O O O O O Hf O O O O O Hf O O O Hf O O O O O O Hf O O Hf Hf Hf O O O O O Hf O O Hf Hf Hf O O Hf O O Hf O O O O Hf Hf O O Hf O Hf O Hf Hf O Hf Hf O Na Na Na Na Na Na O O O O Na Na", "tags": "111110100100100011010101010011010011110010011010100100100001111001011011112111211211121112121122212211112122121221111112222221212122112222122222111111111111", "positions_angstrom": [[9.485, 2.589, 14.09], [6.805, 8.103, 12.292], [2.195, 8.463, 11.251], [8.41, -0.026, 12.643], [8.026, 5.829, 12.312], [1.683, 9.349, 5.864], [9.26, 6.705, 9.581], [3.358, 4.165, 8.46], [4.925, 0.256, 5.622], [8.632, 7.84, 10.558], [9.61, 0.079, 6.049], [5.833, 0.377, 8.089], [3.287, 2.062, 11.397], [0.012, 7.313, 8.741], [5.95, 8.423, 5.293], [5.747, 9.278, 8.359], [8.231, 2.157, 10.014], [2.435, 3.341, 11.908], [7.364, 8.308, 6.137], [6.015, 1.224, 12.082], [2.105, 6.207, 7.708], [10.394, 1.737, 12.971], [8.967, 1.576, 5.871], [0.009, 9.366, 15.173], [4.511, 8.769, 7.413], [5.583, 8.787, 9.884], [7.072, 8.589, 7.72], [4.584, 9.181, 5.819], [9.476, 1.213, 10.492], [2.633, 0.627, 11.82], [1.116, 0.447, 8.169], [4.76, 2.315, 11.969], [8.209, 4.13, 6.561], [3.106, 8.949, 5.141], [9.186, 7.92, 13.334], [2.395, 6.02, 12.235], [6.895, 1.524, 10.735], [5.334, 10.256, 11.974], [8.014, 2.541, 6.793], [8.266, 6.064, 8.461], [8.275, 7.461, 12.122], [0.682, 6.831, 7.336], [0.907, 7.991, 6.258], [0.33, 9.939, 11.933], [5.596, 8.756, 11.506], [1.533, 2.036, 8.155], [9.702, 0.619, 11.995], [8.243, 2.182, 8.365], [1.557, 4.911, 10.03], [2.145, 10.183, 7.176], [6.48, 2.259, 6.385], [1.699, 9.999, 11.116], [10.131, 0.107, 7.606], [10.202, 5.732, 6.68], [8.603, 3.646, 13.203], [7.892, 6.78, 5.968], [8.597, 5.654, 6.911], [3.987, 2.076, 7.194], [8.492, 9.428, 5.729], [9.752, 5.596, 10.593], [1.581, 4.691, 11.621], [3.571, 6.524, 9.909], [8.405, 3.603, 10.696], [5.31, 1.259, 6.826], [0.48, 10.253, 5.17], [3.486, 1.956, 9.806], [3.064, 2.584, 8.393], [1.412, 10.322, 9.598], [4.447, 7.721, 12.082], [2.675, 5.5, 9.028], [3.145, 7.167, 11.336], [9.112, 4.61, 11.833], [0.062, 10.106, 18.902], [1.979, 10.116, 16.964], [1.794, 8.828, 20.804], [5.169, 9.999, 17.012], [5.278, 6.288, 18.596], [8.833, 7.793, 16.95], [8.793, 8.828, 20.802], [0.162, 8.822, 17.178], [1.794, 6.128, 18.407], [3.544, 8.502, 22.617], [3.66, 4.992, 18.88], [1.571, 4.783, 16.913], [7.079, 8.878, 15.178], [1.79, 0.855, 20.602], [10.272, 3.782, 17.182], [-0.0, 4.844, 18.975], [3.449, 2.051, 18.49], [5.293, 3.576, 20.803], [6.983, 7.6, 18.699], [8.794, 3.58, 20.806], [5.146, 0.966, 18.414], [8.681, -0.241, 16.868], [3.543, 0.809, 22.557], [0.042, 6.061, 22.567], [3.545, 9.941, 21.086], [8.893, 5.202, 16.824], [7.044, 6.06, 22.562], [1.795, 3.58, 20.801], [1.864, 7.583, 16.812], [5.591, 4.306, 14.885], [3.584, 10.065, 18.99], [3.538, 8.704, 17.379], [0.046, 3.25, 22.616], [6.921, 5.064, 18.892], [5.293, 7.356, 22.193], [0.042, 9.943, 21.087], [8.942, 0.98, 18.438], [7.042, 3.25, 22.618], [8.563, 2.744, 17.897], [0.043, 8.504, 22.616], [8.791, 0.856, 20.606], [5.691, 2.204, 16.958], [5.227, 2.427, 15.034], [7.052, -0.015, 18.85], [-0.026, 3.326, 15.134], [8.663, 9.926, 14.637], [8.739, 6.364, 18.46], [8.793, 7.356, 22.193], [8.795, 6.107, 20.608], [3.545, 6.06, 22.565], [5.293, 2.104, 22.192], [5.291, 0.855, 20.606], [0.043, 0.81, 22.559], [1.905, 0.885, 18.53], [7.042, 8.501, 22.617], [3.483, 7.462, 18.872], [5.291, 6.103, 20.609], [5.114, 7.376, 16.826], [8.794, 2.105, 22.192], [1.792, 7.357, 22.196], [0.219, 4.539, 12.435], [0.407, 1.917, 17.772], [0.044, 4.695, 21.093], [5.294, 8.826, 20.8], [3.544, 4.694, 21.091], [7.044, 0.809, 22.563], [7.019, 8.964, 17.203], [7.044, 4.692, 21.091], [1.792, 6.107, 20.612], [1.794, 2.105, 22.188], [7.045, 9.943, 21.089], [3.543, 3.251, 22.616], [3.505, 3.656, 17.098], [6.417, 4.19, 12.783], [1.465, 0.984, 15.109], [5.699, 6.987, 14.662], [0.837, 8.172, 13.471], [7.057, 3.945, 16.901], [6.399, 1.561, 13.585], [8.696, 1.459, 14.904], [3.329, 2.319, 15.029], [0.109, 7.349, 18.637], [2.015, 4.112, 14.669], [8.946, 6.44, 15.034]]}, "run_times": ["melt and quench of 2 cells with the learned potential PET-MAD, 64 runs (156 atoms): 2,113 to 5,849 s each on 4 vCPUs (AMD EPYC, Intel Xeon).", "r²SCAN relaxation, 127 runs (156 atoms): 108 to 734 s each on 16 vCPUs (AMD EPYC, Intel Xeon).", "HSE06 single point, 4 runs (156 atoms): 373 to 751 s each on 16 vCPUs (AMD EPYC, Intel Xeon)."]}